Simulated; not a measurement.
{"formula": "LiLa2VO6", "space_group": "P-1", "property": "Seebeck coefficient against doping and temperature", "of": {"carriers": "electrons"}, "method": {"name": "Boltzmann equation at a constant relaxation time, on HSE06's bands with spin–orbit coupling, as our own script fitted them to its levels and r²SCAN's", "program": "The DFT code and BoltzTraP2 26.3.1", "known_error": "In our only tests with gaps over 1 eV in r²SCAN, on three oxides and TiCoSb, whose gaps reach 2.2 eV, it fell short of all 14 measured coefficients, typically by a third. Our checks add no k-points between the lines that a note describes, so a value can occasionally be off by several times what they show, above all where many bands cross near an edge, as in a supercell."}, "notes": ["Each mass is that of one parabolic band with as many electrons and the same conductivity or Seebeck coefficient.", "The values without an axis are for grains of all orientations side by side. In so low a symmetry the axes are the conductivity's principal ones, which are found anew at each doping and temperature.", "While one sign of carrier conducts, the coefficient depends on how the relaxation time changes with energy, and not on its length. The second set of values has scattering in proportion to the density of states, which in doped crystals missed measurements by more, nearly always falling short, and sometimes had the wrong sign.", "Doping only moves the Fermi level in the static crystal's bands, which is crude at 10²¹ per cm³. Phonon drag and polarons are left out, and whether the crystal can be so doped or so heated isn't calculated.", "The remaining notes are on the crystal's structure and ground state.", "In a chromate or an alkali metal's vanadate, the gap in r²SCAN can be too wide, as four were by 15 to 23% in our tests."], "caution": "Some of these results are doubtful; see the notes after them.", "values": {"net_doping_per_cm3": [1e+18, 1e+19, 1e+20, 1e+21], "seebeck_coefficient_microvolt_per_K": {"300 K": [-777, -578, -380, -181], "600 K": [-820, -621, -422, -222], "900 K": [-840, -642, -443, -243]}, "seebeck_coefficient_with_scattering_by_density_of_states_microvolt_per_K": {"300 K": [-765, -567, -370, -178], "600 K": [-818, -620, -422, -222], "900 K": [-841, -642, -444, -244]}, "seebeck_coefficient_by_axis_microvolt_per_K": {"best conducting": {"300 K": [-776, -578, -380, -181], "600 K": [-819, -620, -422, -222], "900 K": [-840, -641, -443, -242]}, "second": {"300 K": [-785, -586, -388, -190], "600 K": [-826, -628, -430, -229], "900 K": [-845, -647, -448, -248]}, "third": {"300 K": [-751, -553, -354, -153], "600 K": [-795, -597, -398, -197], "900 K": [-819, -621, -422, -221]}}, "conductivity_over_relaxation_time_1e18_per_ohm_m_s": {"300 K": [0.0019, 0.019, 0.19, 1.7], "600 K": [0.0012, 0.012, 0.12, 1.1], "900 K": [0.00082, 0.0082, 0.081, 0.77]}, "conductivity_over_relaxation_time_by_axis_1e18_per_ohm_m_s": {"best conducting": {"300 K": [0.0031, 0.031, 0.31, 2.8], "600 K": [0.0019, 0.019, 0.19, 1.7], "900 K": [0.0013, 0.013, 0.13, 1.2]}, "second": {"300 K": [0.002, 0.02, 0.2, 1.8], "600 K": [0.0013, 0.013, 0.13, 1.2], "900 K": [0.00093, 0.0093, 0.093, 0.88]}, "third": {"300 K": [0.00064, 0.0064, 0.063, 0.53], "600 K": [0.00032, 0.0032, 0.031, 0.28], "900 K": [0.0002, 0.002, 0.02, 0.18]}}, "fermi_level_above_the_conduction_band_bottom_eV": {"300 K": [-0.19, -0.13, -0.07, 0.0], "600 K": [-0.42, -0.3, -0.18, -0.06], "900 K": [-0.67, -0.49, -0.31, -0.12]}, "conductivity_mass_in_electron_masses": {"300 K": [15, 15, 15, 17], "600 K": [24, 24, 24, 26], "900 K": [34, 35, 35, 37]}, "seebeck_mass_in_electron_masses": {"300 K": [9.0, 9.0, 8.9, 8.1], "600 K": [6.2, 6.2, 6.2, 5.8], "900 K": [4.9, 4.9, 4.9, 4.6]}, "highest_power_factor_over_relaxation_time_1e10_W_per_m_K2_s": {"300 K": 5.6, "600 K": 5.3, "900 K": 4.5}, "doping_at_that_power_factor_per_cm3": {"300 K": 9e+20, "600 K": 1e+21, "900 K": 1e+21}, "seebeck_coefficient_at_that_power_factor_microvolt_per_K": {"300 K": -194, "600 K": -222, "900 K": -243}, "gap_of_these_bands_eV": 4.47}, "structure": {"cell": {"a": 5.822, "b": 5.81, "c": 8.52, "alpha": 98.07, "beta": 100.77, "gamma": 92.75}, "sites": [["Li", "2i", 0.1648, 0.1644, 0.5003], ["La", "2i", 0.2098, 0.475, 0.8511], ["La", "2i", 0.2951, 0.0393, 0.1498], ["V", "2i", 0.2903, 0.6787, 0.4394], ["O", "2i", 0.0045, 0.7497, 0.9978], ["O", "2i", 0.0746, 0.8569, 0.3668], ["O", "2i", 0.1721, 0.4017, 0.3591], ["O", "2i", 0.3435, 0.7261, 0.6441], ["O", "2i", 0.4737, 0.2405, 0.6387], ["O", "2i", 0.4934, 0.248, 0.9929]], "relaxed_in": "r²SCAN", "starting_structure": "a measured one from the Crystallography Open Database"}, "ground_state": {"method": "r²SCAN", "program": "dft", "energy_above_hull_meV_per_atom": 0, "magnetic_order": "none"}, "notes_on_the_results": {"notes": ["The electrons are so heavy that they may hop rather than move in bands, which the calculation assumes.", "The bands are r²SCAN's, corrected by a fit to HSE06's own levels at 40 k-points. Near the edges the fit misses a point that is left out of it by about 2 meV, on average.", "The bands have a gap of 4.47 eV, against a gap of 3.31 eV in r²SCAN with spin–orbit coupling. HSE06 places f bands only roughly, so these results would be unreliable if the narrow f bands of La lay near a band edge, which this calculation doesn't tell.", "Within 0.3 eV of their bottom, the conduction bands have minima at the zone-boundary point k = (0, 0.5, 0) (one valley), at the zone-boundary point k = (0.5, 0, −0.5) (one valley), at a point near k = (0.22, 0.26, −0.52) (2 valleys, 0.09 eV higher), at Γ (one valley, 0.20 eV higher) and further off at other points. Here k is in the reciprocal axes of the conventional cell. Valleys with a barrier of under 15 meV between them count as one. Where two bands cross, the interpolation can make the crossing look like a valley.", "The sums count the calculated bands' states within 1.2 eV of the band edges, with BoltzTraP2's limit on the Fermi function's argument (fd._FD_XMAX) set to 60. For the second set, our script finds the mean squared velocity at each energy in bins of 0.005 meV, on up to eight randomly shifted k-meshes.", "BoltzTraP2 interpolated the bands from 859 k-points that symmetry leaves distinct, and misses further points near the edges by about 1 meV. The crystal's lattice planes lie up to 8.3 Å apart, so each k-point near a band edge was put on a line of 16 across the zone, at right angles to those planes. As a check, the sums were repeated with lines of half as many, and with a Fourier series that is smoother from one line to the next, each time with other random shifts. That changes the given tables of Seebeck coefficients and conductivities by 1% or less, with a coefficient's size taken as at least 86 μV/K and at most 500.", "The highest power factor is sought among the dopings of 10¹⁷ to 10²¹ per cm³ that give the coefficient the carriers' own sign, and leave the Fermi level within 0.5 eV of the gap. At 600 and 900 K it is still rising at one of those limits."]}, "run_times": {"this_property": ["r²SCAN+SOC single point with band energies, 7 runs (20 atoms, 36 k-points): from 19 s (bands at 10 k-points) to 65 s (bands at 75 k-points) on 16 vCPUs (AMD EPYC), summing to 5.2 min.", "Gaussian-process model of a hybrid's correction to the bands, 3 runs: 3 s each on 4 vCPUs (Intel Xeon), summing to 9 s.", "HSE06+SOC single point with band energies, 3 runs (20 atoms, 18 k-points, light settings): from 1.9 min (bands at 9 k-points) to 2.6 min (bands at 12 k-points) on 16 vCPUs (AMD EPYC), summing to 6.6 min.", "r²SCAN+SOC single point with band energies, 6 runs (20 atoms, 36 k-points): from 1.8 min to 2.4 min (both of those: bands at 87 k-points) on 16 vCPUs (Intel Xeon), summing to 13 min.", "BoltzTraP2, band interpolation and Boltzmann transport, 3 runs (20 atoms, 15 bands): from 25 s (431 irreducible k-points) to 28 s (859 irreducible k-points) on 4 vCPUs (AMD EPYC), summing to 81 s.", "BoltzTraP2, band interpolation and search for valleys (20 atoms, 15 bands, 344 irreducible k-points): 3 s on 4 vCPUs (AMD EPYC).", "Together these used 6.7 vCPU-hours."]}}